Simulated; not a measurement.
{"material": "PtCoO₂ on c-BN(110)", "family": "contacts to nitride semiconductors", "design": {"semiconductor": "c-BN", "face": "(110)", "contact": "PtCoO2"}, "name": "PtCoO₂ on c-BN(110)", "semiconductor": "c-BN", "semiconductor_face": "(110)", "contact": "PtCoO2", "contact_structure": "delafossite", "contact_space_group": "R-3m", "spin": "none, so any magnetic order is left out", "terminating_element": null, "segregated_element": null, "method": "Periodic cells of alternating semiconductor and contact, each with two interfaces and its own orientation of the contact, which takes the strain. The learned potential PET-MAD chose each cell's endings and arrangement. Our DFT code then relaxed all but the semiconductor's middle in r²SCAN (PAW, 480 eV). A barrier joins r²SCAN's Fermi level to the bulk's HSE06 band edges through the electrostatic potential in that middle, with spin–orbit coupling in the valence edge. It and the interface energy are means of the cell's two interfaces. The interface energy is against the bulk semiconductor and the strained contact, whose strain energy is the learned potential's, at the chemical potentials given, and against the pure element for any added atoms. A relaxation has settled once its forces are under 0.12 eV/Å and the next step promises under 0.03 eV, or once they are under 0.35 eV/Å and two steps have gained under 0.03 eV.", "check_against_measurements": {"summary": "This method failed its comparison with measurements on such contacts. Against published electron barriers of 13 contacts on GaN and AlN, it was 1.16 eV off (root mean square), though studies of n-type and p-type layers differ by more than that among themselves. Within one study, the difference between two contacts was 1.00 eV off, which is worse than the 0.42 eV of predicting none. AlGaN₂, BN, most compounds and interface energies are unchecked. That comparison came before the search was made to favour stoichiometric faces, and a rerun of most of its cases was still worse than predicting none. The calculated gaps of GaN and AlN are 3.15 and 5.61 eV, against a measured 3.43 (Liu et al., MRS Proceedings) and 6.02 (Physical Review B 82, 075208, 2010). So these values are this method's, and aren't known to be a real contact's.", "properties": {}}, "notes": ["with one cell, the barrier is that of the arrangement found, and another search could give a different one", "every interface is clean and at 0 K; the search lets the outer 3 to 4 Å of each crystal mix, which for a reactive metal can take up most or all of the contact, as that may be only 11 Å thick", "the search is short and can miss the lowest arrangement, and the barriers have no image lowering or band bending", "the k-mesh is shifted to leave out the zone's centre, so states at a band's very edge aren't sampled; a negative barrier means that the Fermi level lies in the band, and its size is rough", "VASP supplied the band edges' small steps from the k-mesh to the true extrema, and the spin–orbit shift"], "electron_barrier_eV": 4.58, "hole_barrier_eV": 1.2, "hse06_band_gap_eV": 5.78, "interface_energy_J_per_m2": 0.56, "values_are": "means over the cells", "cells_without_a_result": 0, "barrier_standard_error_eV": 0.27, "barrier_standard_error_is": "from the 0.27 eV by which such a contact's cells usually scatter", "chemical_potentials_against_the_elements_eV": {"B": -1.32, "N": -1.32, "Pt": -1.44, "Co": -1.44, "O": -0.72}, "cells": [{"contact_face": "(0001)", "contact_strains_percent": [4.6, -4.0], "area_angstrom2": 55.4, "formula": "B91Co24N87O50Pt16", "electron_barrier_eV": 4.58, "hole_barrier_eV": 1.2, "interface_energy_J_per_m2": 0.56, "rough_electron_barriers_at_the_semiconductors_upper_and_lower_faces_from_the_field_in_its_middle_eV": [4.37, 4.78], "k_mesh": [6, 4, 1], "largest_force_eV_per_angstrom": 0.342, "relaxation_settled": true, "thickest_mixed_layer_angstrom": 0.7, "contact_atoms": 90, "contact_atoms_over_3.6_angstrom_from_the_semiconductors": 50, "structure_from_the_learned_potential": {"lattice_angstrom": [[5.11, 0.0, 0.0], [0.0, 10.84, 0.0], [-2.266, -5.204, 35.228]], "species": ["O", "O", "O", "O", "O", "O", "O", "O", "Co", "Co", "Co", "Co", "Co", "Co", "Co", "Co", "O", "O", "O", "O", "O", "O", "O", "O", "B", "B", "B", "B", "B", "B", "B", "N", "N", "N", "N", "O", "N", "N", "N", "B", "N", "B", "B", "B", "N", "B", "B", "N", "N", "B", "B", "B", "B", "B", "B", "N", "N", "N", "N", "N", "N", "B", "B", "N", "N", "B", "B", "B", "N", "B", "N", "N", "N", "B", "B", "B", "B", "B", "B", "N", "N", "N", "N", "N", "N", "N", "N", "N", "N", "N", "N", "B", "B", "B", "B", "B", "B", "N", "N", "N", "N", "N", "N", "B", "B", "B", "B", "B", "B", "N", "N", "N", "N", "N", "N", "B", "B", "B", "B", "B", "B", "N", "N", "N", "N", "N", "N", "B", "B", "B", "B", "B", "B", "N", "N", "N", "N", "N", "N", "B", "B", "B", "B", "B", "B", "N", "N", "N", "N", "N", "N", "B", "B", "B", "B", "B", "B", "N", "N", "N", "B", "B", "N", "N", "B", "N", "B", "B", "B", "N", "N", "N", "N", "N", "N", "B", "B", "B", "B", "B", "B", "N", "B", "N", "B", "B", "B", "N", "B", "N", "N", "B", "N", "O", "N", "N", "O", "N", "N", "B", "B", "B", "B", "B", "B", "O", "O", "O", "O", "O", "O", "O", "Co", "Co", "Co", "Co", "Co", "Co", "Co", "Co", "O", "O", "O", "O", "O", "O", "O", "O", "Pt", "Pt", "Pt", "Pt", "Pt", "Pt", "Pt", "Pt", "O", "O", "O", "O", "O", "O", "O", "O", "Co", "Co", "Co", "Co", "Co", "Co", "Co", "Co", "O", "O", "O", "O", "O", "O", "O", "O", "Pt", "Pt", "Pt", "Pt", "Pt", "Pt", "Pt", "Pt"], "cartesian_positions_angstrom": [[2.042, 1.124, -13.436], [2.061, 9.251, -13.418], [4.604, 7.875, -13.4], [4.624, 5.199, -13.397], [2.052, 3.836, -13.405], [4.598, 10.633, -13.41], [4.615, 2.496, -13.4], [2.022, 6.569, -13.37], [2.938, 10.643, -12.5], [0.364, 9.248, -12.501], [2.934, 5.164, -12.462], [2.922, 7.909, -12.454], [0.366, 1.144, -12.469], [2.976, 2.503, -12.449], [0.404, 6.532, -12.433], [0.35, 3.843, -12.432], [1.288, 10.589, -11.591], [3.811, 3.872, -11.54], [3.855, 6.513, -11.529], [1.332, 2.425, -11.5], [3.85, 9.292, -11.468], [1.275, 7.952, -11.299], [1.283, 5.137, -11.237], [3.849, 1.305, -11.204], [1.28, 10.27, -10.222], [3.83, 6.442, -10.156], [3.837, 9.819, -10.132], [1.266, 2.545, -10.106], [1.273, 7.556, -9.88], [3.895, 1.918, -9.726], [1.274, 5.502, -9.695], [2.553, 10.169, -9.615], [5.109, 10.196, -9.616], [2.475, 6.529, -9.568], [0.07, 6.526, -9.561], [2.559, 2.78, -9.552], [5.11, 2.759, -9.55], [1.275, 4.57, -8.403], [3.82, 1.006, -8.36], [5.066, 3.674, -8.339], [1.273, 8.075, -8.319], [2.536, 0.102, -8.306], [0.017, 0.114, -8.303], [2.586, 3.706, -8.302], [3.823, 4.507, -8.252], [2.594, 7.258, -8.188], [5.065, 7.254, -8.183], [3.83, 8.076, -8.194], [1.28, 0.887, -8.176], [1.278, 9.081, -7.094], [3.835, 9.037, -7.058], [3.834, 1.872, -7.057], [1.275, 1.83, -7.046], [3.826, 5.392, -7.039], [1.272, 5.435, -7.029], [2.567, 9.947, -7.037], [5.1, 9.953, -7.034], [2.542, 2.75, -7.026], [0.008, 2.743, -7.008], [2.542, 6.303, -6.976], [5.109, 6.295, -6.976], [-0.0, 0.01, -5.763], [2.555, 0.004, -5.765], [1.279, 8.144, -5.761], [3.829, 0.92, -5.776], [2.549, 3.619, -5.741], [0.0, 3.62, -5.744], [2.562, 7.236, -5.732], [1.274, 4.525, -5.753], [5.112, 7.231, -5.734], [1.277, 0.91, -5.726], [3.827, 4.515, -5.718], [3.837, 8.136, -5.713], [1.284, 9.051, -4.481], [3.834, 1.807, -4.486], [1.281, 5.425, -4.472], [1.277, 1.802, -4.472], [3.839, 9.037, -4.467], [3.834, 5.421, -4.468], [-0.001, 9.946, -4.472], [2.552, 2.707, -4.46], [2.566, 9.945, -4.47], [2.554, 6.329, -4.459], [5.111, 2.71, -4.462], [5.114, 6.327, -4.458], [3.832, 4.517, -3.194], [3.832, 8.13, -3.194], [3.832, 0.903, -3.194], [1.278, 4.517, -3.194], [1.278, 8.13, -3.194], [1.278, 0.903, -3.194], [0.0, 7.227, -3.194], [0.0, 0.0, -3.194], [0.0, 3.613, -3.194], [2.555, 7.227, -3.194], [2.555, 0.0, -3.194], [2.555, 3.613, -3.194], [0.0, 6.323, -1.916], [0.0, 9.936, -1.916], [0.0, 2.71, -1.916], [2.555, 6.323, -1.916], [2.555, 9.936, -1.916], [2.555, 2.71, -1.916], [1.278, 9.033, -1.916], [1.278, 1.807, -1.916], [1.278, 5.42, -1.916], [3.832, 9.033, -1.916], [3.832, 1.807, -1.916], [3.832, 5.42, -1.916], [1.278, 8.13, -0.639], [1.278, 0.903, -0.639], [1.278, 4.517, -0.639], [3.832, 8.13, -0.639], [3.832, 0.903, -0.639], [3.832, 4.517, -0.639], [2.555, 0.0, -0.639], [2.555, 3.613, -0.639], [2.555, 7.227, -0.639], [5.11, 0.0, -0.639], [5.11, 3.613, -0.639], [5.11, 7.227, -0.639], [2.555, 9.936, 0.639], [2.555, 2.71, 0.639], [2.555, 6.323, 0.639], [0.0, 9.936, 0.639], [0.0, 2.71, 0.639], [0.0, 6.323, 0.639], [3.832, 1.807, 0.639], [3.832, 5.42, 0.639], [3.832, 9.033, 0.639], [1.278, 1.807, 0.639], [1.278, 5.42, 0.639], [1.278, 9.033, 0.639], [3.832, 0.903, 1.916], [3.832, 4.517, 1.916], [3.832, 8.13, 1.916], [1.278, 0.903, 1.916], [1.278, 4.517, 1.916], [1.278, 8.13, 1.916], [0.0, 3.613, 1.916], [0.0, 7.227, 1.916], [0.0, 0.0, 1.916], [2.555, 3.613, 1.916], [2.555, 7.227, 1.916], [2.555, 0.0, 1.916], [0.0, 2.71, 3.194], [0.0, 6.323, 3.194], [0.0, 9.936, 3.194], [2.555, 2.71, 3.194], [2.555, 6.323, 3.194], [2.555, 9.936, 3.194], [1.278, 5.42, 3.194], [1.278, 9.033, 3.194], [1.278, 1.807, 3.194], [3.832, 5.42, 3.194], [3.832, 9.033, 3.194], [3.832, 1.807, 3.194], [3.831, 0.908, 4.44], [1.277, 4.529, 4.468], [3.831, 8.123, 4.464], [2.558, 0.005, 4.464], [5.111, 0.005, 4.468], [1.281, 0.908, 4.476], [1.278, 8.13, 4.471], [0.006, 7.234, 4.473], [3.841, 4.529, 4.476], [0.005, 3.618, 4.47], [2.561, 3.627, 4.468], [2.551, 7.232, 4.472], [0.003, 9.928, 5.705], [2.549, 9.931, 5.722], [2.557, 2.737, 5.72], [5.121, 2.725, 5.723], [2.556, 6.347, 5.741], [0.006, 6.351, 5.752], [1.287, 5.435, 5.759], [3.837, 9.034, 5.75], [3.835, 1.819, 5.751], [1.271, 9.044, 5.763], [3.834, 5.441, 5.772], [1.29, 1.826, 5.768], [3.827, 0.845, 6.866], [2.588, 0.07, 6.999], [1.28, 4.521, 7.02], [0.012, 3.627, 7.023], [2.572, 3.633, 7.029], [0.014, 7.266, 7.036], [3.832, 8.119, 7.062], [5.077, 0.072, 7.054], [3.847, 4.546, 7.065], [1.29, 0.92, 7.059], [2.534, 7.243, 7.085], [1.277, 8.147, 7.092], [2.587, 9.948, 8.153], [5.083, 9.945, 8.161], [0.037, 2.721, 8.194], [5.118, 6.315, 8.195], [2.571, 2.728, 8.208], [2.504, 6.307, 8.246], [3.886, 9.081, 8.327], [1.306, 5.405, 8.326], [3.791, 5.59, 8.366], [1.258, 9.293, 8.376], [1.302, 1.937, 8.392], [3.866, 2.549, 8.742], [1.228, 4.614, 9.613], [3.862, 8.324, 9.693], [1.335, 1.368, 9.869], [3.856, 5.318, 9.854], [1.313, 9.222, 9.885], [3.942, 0.031, 10.071], [3.893, 2.622, 10.139], [4.84, 6.775, 10.87], [4.823, 4.105, 10.883], [2.271, 8.017, 10.895], [2.269, 10.787, 10.896], [2.241, 5.522, 10.887], [4.789, 9.456, 10.911], [2.237, 2.705, 10.986], [4.822, 1.308, 11.01], [0.592, 5.475, 11.818], [0.618, 8.049, 11.835], [3.134, 9.455, 11.863], [3.214, 6.759, 11.857], [0.607, 2.773, 11.882], [0.599, 10.767, 11.896], [3.153, 4.064, 11.878], [3.074, 1.314, 11.91], [0.582, -0.032, 13.885], [3.146, 9.464, 13.867], [0.589, 2.718, 13.885], [3.099, 1.326, 13.898], [0.594, 5.42, 13.857], [3.156, 4.049, 13.876], [0.61, 8.095, 13.864], [3.181, 6.762, 13.864], [0.572, -0.011, 15.888], [3.132, 9.477, 15.867], [0.577, 2.692, 15.887], [3.123, 1.342, 15.891], [0.59, 5.398, 15.863], [3.142, 4.043, 15.878], [0.589, 8.123, 15.871], [3.143, 6.767, 15.863], [1.471, 9.474, 16.848], [4.026, 8.121, 16.834], [1.462, 1.338, 16.863], [4.019, -0.017, 16.853], [1.475, 4.048, 16.843], [4.023, 2.693, 16.857], [1.477, 6.76, 16.831], [4.029, 5.409, 16.832], [2.361, 8.113, 17.809], [4.92, 6.769, 17.795], [2.357, -0.016, 17.828], [4.918, 9.468, 17.813], [2.354, 2.696, 17.822], [4.903, 1.333, 17.831], [2.367, 5.408, 17.804], [4.918, 4.058, 17.805], [4.883, 1.345, 19.831], [2.361, -0.02, 19.82], [4.918, 4.051, 19.8], [2.343, 2.69, 19.816], [4.903, 6.764, 19.793], [2.353, 5.417, 19.798], [4.92, 9.471, 19.817], [2.358, 8.121, 19.807]]}, "structure_relaxed_in_r2scan": {"lattice_angstrom": [[5.11, 0.0, 0.0], [0.0, 10.84, 0.0], [-2.294, -5.214, 35.228]], "species": ["O", "O", "O", "O", "O", "O", "O", "O", "Co", "Co", "Co", "Co", "Co", "Co", "Co", "Co", "O", "O", "O", "O", "O", "O", "O", "O", "B", "B", "B", "B", "B", "B", "B", "N", "N", "N", "N", "O", "N", "N", "N", "B", "N", "B", "B", "B", "N", "B", "B", "N", "N", "B", "B", "B", "B", "B", "B", "N", "N", "N", "N", "N", "N", "B", "B", "N", "N", "B", "B", "B", "N", "B", "N", "N", "N", "B", "B", "B", "B", "B", "B", "N", "N", "N", "N", "N", "N", "N", "N", "N", "N", "N", "N", "B", "B", "B", "B", "B", "B", "N", "N", "N", "N", "N", "N", "B", "B", "B", "B", "B", "B", "N", "N", "N", "N", "N", "N", "B", "B", "B", "B", "B", "B", "N", "N", "N", "N", "N", "N", "B", "B", "B", "B", "B", "B", "N", "N", "N", "N", "N", "N", "B", "B", "B", "B", "B", "B", "N", "N", "N", "N", "N", "N", "B", "B", "B", "B", "B", "B", "N", "N", "N", "B", "B", "N", "N", "B", "N", "B", "B", "B", "N", "N", "N", "N", "N", "N", "B", "B", "B", "B", "B", "B", "N", "B", "N", "B", "B", "B", "N", "B", "N", "N", "B", "N", "O", "N", "N", "O", "N", "N", "B", "B", "B", "B", "B", "B", "O", "O", "O", "O", "O", "O", "O", "Co", "Co", "Co", "Co", "Co", "Co", "Co", "Co", "O", "O", "O", "O", "O", "O", "O", "O", "Pt", "Pt", "Pt", "Pt", "Pt", "Pt", "Pt", "Pt", "O", "O", "O", "O", "O", "O", "O", "O", "Co", "Co", "Co", "Co", "Co", "Co", "Co", "Co", "O", "O", "O", "O", "O", "O", "O", "O", "Pt", "Pt", "Pt", "Pt", "Pt", "Pt", "Pt", "Pt"], "cartesian_positions_angstrom": [[2.062, 1.129, -13.457], [2.074, 9.25, -13.444], [4.607, 7.865, -13.427], [4.643, 5.188, -13.434], [2.058, 3.835, -13.433], [4.61, 10.626, -13.447], [4.63, 2.494, -13.448], [2.04, 6.558, -13.394], [2.949, 10.642, -12.499], [0.37, 9.243, -12.514], [2.943, 5.155, -12.473], [2.919, 7.902, -12.455], [0.369, 1.139, -12.489], [2.99, 2.503, -12.476], [0.409, 6.525, -12.438], [0.361, 3.837, -12.456], [1.296, 10.584, -11.607], [3.835, 3.862, -11.563], [3.863, 6.502, -11.529], [1.342, 2.423, -11.512], [3.851, 9.27, -11.487], [1.276, 7.95, -11.317], [1.29, 5.118, -11.288], [3.85, 1.259, -11.316], [1.283, 10.271, -10.227], [3.841, 6.395, -10.146], [3.839, 9.815, -10.144], [1.279, 2.534, -10.115], [1.282, 7.537, -9.874], [3.889, 1.89, -9.66], [1.286, 5.476, -9.681], [2.556, 10.174, -9.628], [5.114, 10.183, -9.629], [2.48, 6.506, -9.583], [0.087, 6.5, -9.574], [2.575, 2.738, -9.566], [5.119, 2.714, -9.556], [1.287, 4.531, -8.424], [3.82, 0.981, -8.35], [5.084, 3.648, -8.33], [1.279, 8.064, -8.333], [2.544, 0.071, -8.297], [0.002, 0.079, -8.296], [2.592, 3.687, -8.283], [3.835, 4.484, -8.276], [2.597, 7.245, -8.192], [5.075, 7.238, -8.189], [3.838, 8.076, -8.226], [1.275, 0.873, -8.172], [1.277, 9.071, -7.094], [3.836, 9.028, -7.06], [3.84, 1.861, -7.046], [1.279, 1.834, -7.032], [3.828, 5.376, -7.038], [1.276, 5.426, -7.028], [2.564, 9.938, -7.038], [5.103, 9.942, -7.04], [2.554, 2.738, -7.029], [0.012, 2.735, -7.018], [2.554, 6.291, -6.998], [5.103, 6.286, -6.993], [-0.004, 0.008, -5.764], [2.556, 0.006, -5.764], [1.28, 8.136, -5.776], [3.829, 0.921, -5.772], [2.552, 3.615, -5.74], [-0.002, 3.616, -5.744], [2.556, 7.221, -5.739], [1.277, 4.514, -5.754], [5.113, 7.221, -5.737], [1.277, 0.909, -5.727], [3.829, 4.509, -5.724], [3.834, 8.127, -5.73], [1.284, 9.044, -4.488], [3.836, 1.811, -4.476], [1.278, 5.42, -4.472], [1.28, 1.809, -4.465], [3.836, 9.03, -4.473], [3.835, 5.417, -4.468], [-0.002, 9.943, -4.479], [2.556, 2.708, -4.465], [2.567, 9.944, -4.479], [2.553, 6.32, -4.46], [5.116, 2.711, -4.465], [5.116, 6.322, -4.459], [3.832, 4.517, -3.194], [3.832, 8.13, -3.194], [3.832, 0.903, -3.194], [1.278, 4.517, -3.194], [1.278, 8.13, -3.194], [1.278, 0.903, -3.194], [0.0, 7.227, -3.194], [0.0, 0.0, -3.194], [0.0, 3.613, -3.194], [2.555, 7.227, -3.194], [2.555, 0.0, -3.194], [2.555, 3.613, -3.194], [0.0, 6.323, -1.916], [0.0, 9.936, -1.916], [0.0, 2.71, -1.916], [2.555, 6.323, -1.916], [2.555, 9.936, -1.916], [2.555, 2.71, -1.916], [1.278, 9.033, -1.916], [1.278, 1.807, -1.916], [1.278, 5.42, -1.916], [3.832, 9.033, -1.916], [3.832, 1.807, -1.916], [3.832, 5.42, -1.916], [1.278, 8.13, -0.639], [1.278, 0.903, -0.639], [1.278, 4.517, -0.639], [3.832, 8.13, -0.639], [3.832, 0.903, -0.639], [3.832, 4.517, -0.639], [2.555, 0.0, -0.639], [2.555, 3.613, -0.639], [2.555, 7.227, -0.639], [5.11, 0.0, -0.639], [5.11, 3.613, -0.639], [5.11, 7.227, -0.639], [2.555, 9.936, 0.639], [2.555, 2.71, 0.639], [2.555, 6.323, 0.639], [0.0, 9.936, 0.639], [0.0, 2.71, 0.639], [0.0, 6.323, 0.639], [3.832, 1.807, 0.639], [3.832, 5.42, 0.639], [3.832, 9.033, 0.639], [1.278, 1.807, 0.639], [1.278, 5.42, 0.639], [1.278, 9.033, 0.639], [3.832, 0.903, 1.916], [3.832, 4.517, 1.916], [3.832, 8.13, 1.916], [1.278, 0.903, 1.916], [1.278, 4.517, 1.916], [1.278, 8.13, 1.916], [0.0, 3.613, 1.916], [0.0, 7.227, 1.916], [0.0, 0.0, 1.916], [2.555, 3.613, 1.916], [2.555, 7.227, 1.916], [2.555, 0.0, 1.916], [0.0, 2.71, 3.194], [0.0, 6.323, 3.194], [0.0, 9.936, 3.194], [2.555, 2.71, 3.194], [2.555, 6.323, 3.194], [2.555, 9.936, 3.194], [1.278, 5.42, 3.194], [1.278, 9.033, 3.194], [1.278, 1.807, 3.194], [3.832, 5.42, 3.194], [3.832, 9.033, 3.194], [3.832, 1.807, 3.194], [3.83, 0.896, 4.447], [1.28, 4.524, 4.469], [3.837, 8.131, 4.474], [2.55, -0.007, 4.464], [5.105, -0.001, 4.467], [1.274, 0.902, 4.484], [1.279, 8.134, 4.486], [0.003, 7.228, 4.473], [3.834, 4.522, 4.486], [0.006, 3.621, 4.466], [2.554, 3.62, 4.466], [2.561, 7.224, 4.485], [-0.006, 9.926, 5.726], [2.55, 9.925, 5.736], [2.558, 2.719, 5.723], [5.11, 2.71, 5.719], [2.554, 6.33, 5.756], [0.006, 6.338, 5.753], [1.285, 5.422, 5.761], [3.832, 9.024, 5.758], [3.832, 1.817, 5.736], [1.274, 9.032, 5.787], [3.833, 5.431, 5.783], [1.281, 1.817, 5.766], [3.822, 0.844, 6.887], [2.57, 0.03, 7.0], [1.27, 4.5, 7.034], [0.003, 3.608, 7.016], [2.557, 3.614, 7.023], [0.015, 7.236, 7.042], [3.832, 8.102, 7.072], [5.091, 0.055, 7.063], [3.833, 4.514, 7.086], [1.29, 0.893, 7.074], [2.531, 7.219, 7.089], [1.277, 8.131, 7.115], [2.589, 9.931, 8.156], [5.085, 9.932, 8.171], [0.028, 2.676, 8.181], [5.12, 6.288, 8.213], [2.565, 2.693, 8.204], [2.504, 6.292, 8.27], [3.88, 9.053, 8.312], [1.297, 5.392, 8.325], [3.791, 5.56, 8.364], [1.265, 9.26, 8.37], [1.296, 1.918, 8.391], [3.861, 2.517, 8.731], [1.22, 4.561, 9.613], [3.859, 8.312, 9.702], [1.321, 1.351, 9.87], [3.849, 5.31, 9.87], [1.307, 9.239, 9.898], [3.926, 0.034, 10.078], [3.884, 2.608, 10.128], [4.814, 6.779, 10.847], [4.811, 4.098, 10.877], [2.23, 8.007, 10.894], [2.262, 10.785, 10.903], [2.213, 5.501, 10.894], [4.774, 9.458, 10.908], [2.246, 2.688, 10.979], [4.816, 1.299, 11.018], [0.559, 5.473, 11.812], [0.579, 8.041, 11.84], [3.127, 9.448, 11.871], [3.169, 6.753, 11.866], [0.609, 2.759, 11.88], [0.596, 10.759, 11.904], [3.129, 4.05, 11.888], [3.07, 1.312, 11.933], [0.57, -0.033, 13.886], [3.13, 9.467, 13.863], [0.585, 2.712, 13.876], [3.092, 1.327, 13.903], [0.57, 5.417, 13.834], [3.139, 4.04, 13.869], [0.584, 8.092, 13.846], [3.155, 6.761, 13.855], [0.576, -0.016, 15.883], [3.138, 9.468, 15.864], [0.574, 2.683, 15.878], [3.129, 1.333, 15.893], [0.583, 5.399, 15.842], [3.137, 4.04, 15.868], [0.581, 8.113, 15.852], [3.136, 6.752, 15.858], [1.468, 9.463, 16.831], [4.026, 8.109, 16.822], [1.464, 1.335, 16.85], [4.024, -0.024, 16.847], [1.468, 4.046, 16.822], [4.021, 2.69, 16.842], [1.471, 6.755, 16.816], [4.027, 5.399, 16.816], [2.361, 8.103, 17.791], [4.918, 6.75, 17.781], [2.354, -0.026, 17.809], [4.915, 9.455, 17.802], [2.352, 2.702, 17.806], [4.91, 1.338, 17.818], [2.364, 5.4, 17.786], [4.916, 4.05, 17.792], [4.879, 1.341, 19.815], [2.357, -0.023, 19.798], [4.906, 4.039, 19.787], [2.34, 2.681, 19.799], [4.9, 6.749, 19.777], [2.342, 5.406, 19.778], [4.908, 9.468, 19.796], [2.35, 8.111, 19.781]]}}], "notes_on_the_results": {"known_limit": "This design's search didn't favour stoichiometric faces.", "notes": ["in cell 1 one or more of the contact's atoms have at least four N neighbours, as in their nitride, which the mixed layer's thickness can miss; the barrier is that of this reacted interface", "the chemical potentials given are in the middle of the range that the two crystals allow; the search could add or remove atoms at those, as if from a reservoir, and the interface energy includes what that gained; had the two crystals been their only source, with pure elements left over, the same cells would give about 3.4 J/m², or less if those elements reacted in turn"]}, "run_times": ["structure search with the learned potential PET-MAD, 2 runs (169 to 268 atoms): 975 to 1,095 s each on 16 vCPUs (AMD EPYC).", "r²SCAN relaxation in our DFT code (268 atoms): 709 s on 16 vCPUs (AMD EPYC).", "r²SCAN single point in our DFT code (268 atoms): 2,687 s on 16 vCPUs (AMD EPYC)."]}